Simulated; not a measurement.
{"material": "amorphous SiO₂/largely crystalline HfO₂ with an oxide layer of 50% La and 50% Ta", "family": "dipole layers between amorphous silica and largely crystalline hafnia", "design": {"dopant": "La", "codopant": "Ta", "share": 50}, "added_cations_1e14_per_cm2": {"La": 3.63, "Ta": 3.63}, "method": "Learned potentials made this structure. NEP89 quenched the two films, and PET-MAD relaxed them, and then, with every mass set to 25 u, melted the middle of the stack at 5000 K, held it at 3200 K for 4.5 ps, cooled it to 1400 K in 9 ps and then to 100 K, and relaxed it. r²SCAN at 500 eV (PAW, Γ point, dipole correction) then relaxed it for up to 12 steps, towards 0.12 eV/Å. Atoms tagged 0 stayed where the potentials put them, and those tagged 2 moved as one body. The undoped stacks' and crystalline oxides' values were calculated beforehand in the DFT code, with the same PAW files. A threshold shift is the vacuum step of a blank, which is the same stack with a layer of HfO₂, less this stack's.", "check_against_measurements": "This method missed its check: for six elements, differences between mean shifts were 0.32 V off, where 0.25 was allowed and predicting no change gives 0.44. That supports a large change's direction, and not its size. The other quantities are unchecked.", "limits": "There is no silicon channel, gate metal or fixed charge, and the layer was put at the interface by hand. The potentials have no explicit long-range electrostatics. PET-MAD's energies favour large dipoles more than r²SCAN's do, so it probably exaggerates differences between layers. The slab's free faces can set its gap. The melt's height is fixed by an assumed volume for each oxide, which the added thickness mostly repeats.", "note": "This is one small glass. Its step scatters from glass to glass by 0.6 to 1.2 V, depending on the layer, so only the mean of many is a prediction. A state's shares are as the DFT code divides it among the atoms, and another division would give other shares.", "zero_of_the_shifts": "The blank only adds HfO₂ to HfO₂, which should shift nothing, yet its vacuum step lies 0.26 ± 0.05 V from that of the stack with no layer, for an unknown cause. So the zero of these shifts is unsure by about that much, and those from the blank were mostly more negative than the measured ones.", "threshold_shift_of_all_cells_V": {"mean": -0.384, "standard_error": 0.066, "cells": 128, "mean_from_the_stack_with_no_layer": -0.119}, "r2SCAN": {"vacuum_step_hafnia_less_silica_eV": -0.314, "slab_gap_eV": 3.541, "highest_filled_state_shares": {"O": 0.95, "Si": 0.0, "Hf": 0.05, "La": 0.0, "Ta": 0.0}, "lowest_empty_state_shares": {"O": 0.36, "Si": 0.0, "Hf": 0.11, "La": 0.02, "Ta": 0.51}, "threshold_shift_V": -0.692, "largest_force_left_eV_per_angstrom": 0.104, "dopants": {"La": {"effective_coordination_number": 4.7, "oxygen_bond_angstrom": 2.401, "share_of_its_oxygens_on_Si": 0.33, "share_of_its_oxygens_on_Hf": 0.44}, "Ta": {"effective_coordination_number": 5.0, "oxygen_bond_angstrom": 1.935, "share_of_its_oxygens_on_Si": 0.1, "share_of_its_oxygens_on_Hf": 0.65}}, "Si_O_Si_bridges": 44, "oxygens_on_one_Si": 8, "O_O_bonds": 0}, "structure_from_the_learned_potentials": {"cell_angstrom": [10.5, 10.5, 30.0], "elements": "O Si O Si O O O O O O Si O Si O O O O Si O Si O O O Si O O Si O O O O Si Si Si O O Si O Si O O O O O O O Si Si Si O Si O Si Si O Si O O O O Si O Si Si O O O O O O Si O O Hf O O Hf Hf Hf Hf O Hf O O Hf O Hf Hf Hf Hf O Hf O O O Hf O O Hf Hf O O O O O O O O O O O Hf Hf O O O O O Hf O Hf Hf O Hf Hf O O O Hf O O O O O O O Hf O O O O O O O La O O O O O O O O O O O O O O O O Ta Ta La Ta La La Ta", "tags": "011100111010010010100100011001100000111000110001110100000111101111111011211212222112122221111221122112222122121211212221211211122221121111121211111111111111111111111111", "positions_angstrom": [[3.092, 1.121, 7.741], [1.373, 9.196, 10.614], [5.279, 5.765, 10.028], [6.883, 10.463, 10.728], [2.183, 6.984, 5.95], [3.866, 6.94, 7.99], [1.714, 1.98, 9.96], [0.322, 8.005, 10.29], [2.554, 1.167, 12.425], [9.058, 6.115, 8.659], [4.332, 9.079, 11.905], [5.565, 9.463, 7.582], [1.804, 0.98, 8.706], [10.357, 5.627, 10.704], [3.583, 2.873, 5.927], [0.832, 9.074, 6.588], [9.38, 1.404, 9.929], [8.568, 6.41, 7.148], [1.905, 9.969, 9.318], [7.041, 9.083, 8.144], [3.903, 4.361, 8.224], [1.45, 5.904, 12.646], [1.005, 6.893, 8.261], [4.42, 4.039, 6.71], [9.868, 6.897, 6.259], [5.163, 7.689, 11.75], [9.685, 0.747, 11.378], [9.535, 0.22, 5.58], [8.294, 2.97, 8.209], [0.009, 1.998, 12.09], [5.394, 10.204, 11.346], [8.001, 0.454, 6.113], [0.483, 0.132, 6.315], [3.167, 1.306, 6.136], [6.786, 10.088, 5.375], [8.024, 4.979, 6.526], [2.553, 5.166, 11.693], [6.788, 5.484, 12.183], [7.836, 4.175, 12.316], [7.524, 7.674, 7.39], [7.779, 2.079, 5.934], [0.487, 0.898, 7.762], [7.142, 9.154, 9.758], [9.333, 4.774, 12.879], [7.997, 10.326, 7.642], [5.934, 3.531, 6.916], [3.774, 6.914, 6.346], [8.098, 2.374, 9.694], [1.592, 2.146, 11.585], [2.802, 8.826, 11.362], [7.532, 3.424, 6.858], [4.051, 5.417, 12.384], [3.947, 5.738, 9.097], [5.308, 9.598, 5.985], [4.627, 8.132, 5.634], [0.841, 7.464, 6.737], [4.285, 0.281, 5.568], [6.812, 1.372, 9.908], [8.191, 0.114, 11.777], [0.355, 10.136, 11.47], [0.891, 7.761, 16.14], [4.343, 5.45, 5.882], [10.419, 6.653, 9.449], [5.391, 6.094, 11.622], [10.181, 8.839, 15.64], [0.846, 1.603, 14.739], [2.154, 3.636, 11.818], [2.707, 5.724, 10.175], [2.648, 6.42, 18.922], [1.712, 0.873, 5.503], [10.317, 6.004, 12.305], [7.994, 3.544, 10.822], [3.774, 3.119, 22.618], [0.932, 4.881, 17.908], [0.412, 0.669, 17.601], [8.974, 8.365, 24.573], [8.932, 6.592, 20.409], [10.271, 3.114, 24.201], [2.36, 8.367, 23.1], [5.023, 3.115, 24.203], [6.494, 10.115, 22.811], [3.267, 9.875, 17.249], [5.098, 1.667, 20.411], [9.023, 6.614, 22.615], [8.882, 10.19, 20.488], [8.974, 1.367, 24.573], [10.271, 6.614, 24.201], [10.272, 10.114, 24.202], [7.608, 1.364, 23.097], [6.726, 3.196, 20.468], [10.09, 8.496, 20.212], [3.539, 3.27, 20.477], [7.791, 5.433, 16.066], [9.023, 10.113, 22.616], [3.725, 8.367, 24.576], [2.92, 1.005, 14.373], [7.784, 9.881, 18.824], [3.724, 4.871, 24.577], [2.358, 4.868, 23.101], [3.991, 6.442, 20.438], [8.855, 1.04, 15.743], [0.915, 4.865, 24.623], [3.724, 1.368, 24.576], [8.974, 4.866, 24.574], [1.246, 6.616, 22.812], [5.03, 8.471, 20.685], [9.025, 3.115, 22.615], [6.168, 8.364, 24.621], [2.58, 1.374, 20.862], [6.496, 3.114, 22.812], [2.997, 1.465, 17.586], [5.022, 10.114, 24.202], [1.344, 7.852, 19.434], [7.687, 8.322, 20.941], [6.167, 1.364, 24.624], [5.387, 6.606, 18.843], [1.245, 3.115, 22.814], [1.246, 10.117, 22.813], [7.609, 4.864, 23.098], [7.725, 1.389, 20.954], [2.358, 1.366, 23.102], [6.431, 8.321, 19.265], [1.594, 3.192, 19.227], [7.608, 8.365, 23.098], [4.151, 10.342, 20.477], [2.634, 4.953, 21.048], [10.445, 0.881, 20.135], [3.774, 10.116, 22.618], [5.022, 6.614, 24.201], [6.495, 6.614, 22.811], [3.774, 6.618, 22.617], [7.881, 4.885, 20.962], [4.204, 8.147, 16.424], [0.916, 8.365, 24.625], [2.043, 10.125, 15.586], [2.416, 4.48, 16.602], [6.602, 5.281, 17.69], [4.555, 0.16, 15.728], [5.004, 4.952, 16.476], [0.916, 1.364, 24.625], [5.717, 2.484, 16.573], [6.167, 4.864, 24.623], [5.187, 4.537, 20.763], [2.536, 8.111, 20.976], [9.116, 3.447, 15.215], [9.657, 7.276, 12.986], [4.171, 9.526, 13.476], [6.957, 9.202, 15.669], [4.154, 3.642, 18.641], [7.845, 6.8, 18.71], [7.485, 3.202, 13.506], [2.485, 10.027, 19.216], [3.505, 2.75, 14.934], [0.17, 6.426, 16.695], [10.115, 3.706, 17.189], [0.136, 6.059, 19.522], [7.124, 3.6, 18.592], [5.72, 7.203, 14.335], [5.053, 9.858, 18.51], [1.936, 7.397, 15.01], [1.572, 8.508, 17.464], [5.22, 8.851, 15.052], [1.428, 1.334, 19.142], [6.828, 0.705, 17.102], [0.081, 0.291, 15.834], [3.521, 5.858, 14.982], [8.241, 7.276, 14.796], [4.012, 3.176, 16.841]]}, "structure_after_r2SCAN": {"cell_angstrom": [10.5, 10.5, 30.0], "elements": "O Si O Si O O O O O O Si O Si O O O O Si O Si O O O Si O O Si O O O O Si Si Si O O Si O Si O O O O O O O Si Si Si O Si O Si Si O Si O O O O Si O Si Si O O O O O O Si O O Hf O O Hf Hf Hf Hf O Hf O O Hf O Hf Hf Hf Hf O Hf O O O Hf O O Hf Hf O O O O O O O O O O O Hf Hf O O O O O Hf O Hf Hf O Hf Hf O O O Hf O O O O O O O Hf O O O O O O O La O O O O O O O O O O O O O O O O Ta Ta La Ta La La Ta", "tags": "011100111010010010100100011001100000111000110001110100000111101111111011211212222112122221111221122112222122121211212221211211122221121111121211111111111111111111111111", "positions_angstrom": [[3.092, 1.121, 7.741], [1.379, 9.19, 10.612], [5.284, 5.758, 10.009], [6.878, 10.466, 10.714], [2.183, 6.984, 5.95], [3.866, 6.94, 7.99], [1.714, 1.979, 9.956], [0.318, 8.006, 10.283], [2.57, 1.135, 12.415], [9.058, 6.115, 8.659], [4.342, 9.058, 11.889], [5.565, 9.463, 7.582], [1.804, 0.98, 8.706], [10.342, 5.625, 10.702], [3.583, 2.873, 5.927], [0.832, 9.074, 6.588], [9.384, 1.39, 9.908], [8.568, 6.41, 7.148], [1.904, 9.969, 9.313], [7.041, 9.083, 8.144], [3.903, 4.361, 8.224], [1.446, 5.872, 12.625], [1.005, 6.893, 8.261], [4.42, 4.039, 6.71], [9.868, 6.897, 6.259], [5.182, 7.676, 11.714], [9.69, 0.746, 11.361], [9.535, 0.22, 5.58], [8.294, 2.97, 8.209], [0.02, 1.989, 12.074], [5.385, 10.193, 11.31], [8.001, 0.454, 6.113], [0.483, 0.132, 6.315], [3.167, 1.306, 6.136], [6.786, 10.088, 5.375], [8.024, 4.979, 6.526], [2.561, 5.149, 11.688], [6.796, 5.45, 12.141], [7.839, 4.15, 12.306], [7.524, 7.674, 7.39], [7.779, 2.079, 5.934], [0.487, 0.898, 7.762], [7.156, 9.152, 9.751], [9.336, 4.726, 12.868], [7.997, 10.326, 7.642], [5.934, 3.531, 6.916], [3.774, 6.914, 6.346], [8.102, 2.36, 9.689], [1.612, 2.126, 11.59], [2.806, 8.812, 11.356], [7.532, 3.424, 6.858], [4.064, 5.401, 12.36], [3.947, 5.738, 9.097], [5.308, 9.598, 5.985], [4.627, 8.132, 5.634], [0.841, 7.464, 6.737], [4.285, 0.281, 5.568], [6.808, 1.364, 9.874], [8.183, 0.138, 11.76], [0.349, 10.127, 11.457], [0.951, 7.647, 16.139], [4.343, 5.45, 5.882], [10.417, 6.651, 9.455], [5.405, 6.078, 11.609], [10.259, 8.748, 15.654], [0.888, 1.506, 14.721], [2.185, 3.612, 11.817], [2.703, 5.715, 10.166], [2.733, 6.335, 18.946], [1.712, 0.873, 5.503], [10.313, 5.968, 12.314], [8.005, 3.525, 10.809], [3.882, 2.991, 22.638], [0.975, 4.757, 17.908], [0.508, 0.597, 17.598], [9.082, 8.237, 24.592], [9.02, 6.472, 20.422], [10.379, 2.986, 24.221], [2.468, 8.238, 23.12], [5.131, 2.986, 24.222], [6.602, 9.986, 22.83], [3.326, 9.753, 17.249], [5.188, 1.518, 20.424], [9.131, 6.485, 22.635], [8.965, 10.058, 20.509], [9.082, 1.239, 24.592], [10.379, 6.486, 24.22], [10.38, 9.985, 24.221], [7.716, 1.236, 23.117], [6.851, 3.069, 20.507], [10.179, 8.364, 20.253], [3.647, 3.145, 20.493], [7.827, 5.282, 16.129], [9.131, 9.985, 22.635], [3.833, 8.239, 24.596], [2.953, 0.93, 14.369], [7.857, 9.753, 18.848], [3.832, 4.743, 24.596], [2.466, 4.739, 23.121], [4.063, 6.325, 20.459], [8.901, 0.956, 15.784], [1.023, 4.736, 24.643], [3.832, 1.24, 24.595], [9.082, 4.738, 24.593], [1.354, 6.488, 22.832], [5.132, 8.361, 20.717], [9.133, 2.987, 22.634], [6.276, 8.236, 24.64], [2.666, 1.25, 20.866], [6.604, 2.986, 22.832], [3.096, 1.359, 17.618], [5.13, 9.986, 24.222], [1.432, 7.759, 19.451], [7.775, 8.183, 20.956], [6.275, 1.236, 24.643], [5.454, 6.478, 18.888], [1.353, 2.987, 22.833], [1.354, 9.988, 22.832], [7.717, 4.736, 23.117], [7.828, 1.251, 20.974], [2.466, 1.238, 23.121], [6.508, 8.192, 19.294], [1.658, 3.085, 19.221], [7.716, 8.237, 23.117], [4.228, 10.211, 20.49], [2.736, 4.821, 21.057], [10.514, 0.751, 20.131], [3.882, 9.988, 22.637], [5.13, 6.486, 24.221], [6.603, 6.486, 22.83], [3.882, 6.489, 22.636], [7.988, 4.757, 20.972], [4.265, 8.05, 16.39], [1.024, 8.237, 24.644], [2.099, 10.052, 15.599], [2.496, 4.397, 16.642], [6.644, 5.125, 17.762], [4.616, 0.064, 15.734], [5.074, 4.84, 16.504], [1.024, 1.236, 24.645], [5.778, 2.396, 16.574], [6.275, 4.735, 24.643], [5.295, 4.39, 20.781], [2.634, 8.008, 20.991], [9.085, 3.331, 15.233], [9.648, 7.22, 13.023], [4.214, 9.477, 13.462], [7.017, 9.102, 15.677], [4.256, 3.556, 18.66], [7.91, 6.662, 18.729], [7.469, 3.167, 13.478], [2.546, 9.898, 19.215], [3.54, 2.661, 14.951], [0.186, 6.316, 16.649], [10.174, 3.58, 17.177], [0.211, 5.955, 19.494], [7.216, 3.434, 18.617], [5.769, 7.121, 14.31], [5.115, 9.717, 18.512], [2.001, 7.278, 15.012], [1.638, 8.376, 17.46], [5.283, 8.776, 15.032], [1.506, 1.224, 19.164], [6.86, 0.589, 17.157], [0.141, 0.204, 15.844], [3.63, 5.766, 15.007], [8.335, 7.169, 14.941], [4.062, 3.062, 16.87]]}, "run_times": ["melt and quench of 2 cells with the learned potential PET-MAD, 64 runs (168 atoms): 2,310 to 6,753 s each on 4 vCPUs (AMD EPYC, Intel Xeon).", "r²SCAN relaxation, 128 runs (168 atoms): 128 to 709 s each on 16 vCPUs (AMD EPYC, Intel Xeon).", "HSE06 single point, 4 runs (168 atoms): 451 to 754 s each on 16 vCPUs (AMD EPYC)."]}